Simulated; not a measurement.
{"formula": "CsHf2Br9", "space_group": "P2/c", "property": "Bader charges", "method": {"name": "r²SCAN+rVV10, with Bader's analysis of the density", "program": "our DFT code", "known_error": "In our tests on over 100 crystals, our DFT code's and VASP's mean charges of an element differed by 0.01 e in the median, and by about 0.3 e at most, in perchlorates, where our DFT code's match a calculation with all the electrons."}, "notes": ["Sites are numbered by element in the order of the structure's list, and are given only where an element's atoms differ by 0.05 e or more.", "A Bader charge is not an oxidation state: in a salt it's usually smaller, and in an alloy it also counts how the atoms share the space.", "Our own script averages the atoms' charges, and gives any maximum of the density on a bond between two like atoms of a non-metal or metalloid to those atoms.", "The values leave out spin–orbit coupling.", "The remaining notes are on the crystal's structure and ground state.", "The gap of a halide in r²SCAN+rVV10 is typically 25 to 35% too narrow, by our tests."], "structure": {"cell": {"a": 9.946, "b": 6.662, "c": 12.976, "beta": 112.69}, "sites": [["Cs", "2e", 0, 0.0915, 0.25], ["Hf", "4g", 0.3244, 0.2477, 0.6314], ["Br", "2f", 0.5, 0.4505, 0.25], ["Br", "4g", 0.1058, 0.4015, 0.6535], ["Br", "4g", 0.2039, 0.0823, 0.0536], ["Br", "4g", 0.2961, 0.4075, 0.4506], ["Br", "4g", 0.4112, 0.0909, 0.8439]], "relaxed_in": "r²SCAN+rVV10", "starting_structure": "a calculated one from the Materials Project"}, "values": {"mean_charges_e": {"Cs": 0.87, "Hf": 2.29, "Br": -0.61}, "charges_of_unlike_sites_e": {"Br1": -0.62, "Br2": -0.6, "Br3": -0.6, "Br4": -0.57, "Br5": -0.64}, "mean_basin_volumes_Å3": {"Cs": 38.6, "Hf": 12.6, "Br": 36.9}}, "ground_state": {"method": "r²SCAN+rVV10", "program": "our DFT code", "energy_above_hull_meV_per_atom": 0, "magnetic_order": "none"}, "run_times": {"this_property": ["Our DFT code, r²SCAN+rVV10 single point with Bader charges (24 atoms, 50 k-points): 32 s on 16 vCPUs (AMD EPYC)."]}}